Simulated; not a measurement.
{"formula": "NaZnP", "space_group": "P4/nmm", "property": "Seebeck coefficient against doping and temperature", "of": {"carriers": "holes"}, "method": {"name": "Boltzmann equation at a constant relaxation time, on r²SCAN's bands with spin–orbit coupling", "program": "The DFT code and BoltzTraP2 26.3.1", "known_error": "In our only tests with gaps over 1 eV in r²SCAN, on three oxides and TiCoSb, whose gaps reach 2.2 eV, it fell short of all 14 measured coefficients, typically by a third."}, "notes": ["BoltzTraP2 interpolated the bands from 489 k-points that symmetry leaves distinct, and misses further points near the edges by about 1 meV.", "Each mass is that of one parabolic band with as many holes and the same conductivity or Seebeck coefficient.", "While one sign of carrier conducts, the coefficient depends on how the relaxation time changes with energy, and not on its length. The second set of values has scattering in proportion to the density of states, which in doped crystals missed measurements by more, nearly always falling short, and sometimes had the wrong sign.", "The highest power factor is sought among the dopings of 10¹⁷ to 10²¹ per cm³ that give the coefficient the carriers' own sign, and leave the Fermi level within 0.5 eV of the gap.", "Doping only moves the Fermi level in the static crystal's bands, which is crude at 10²¹ per cm³. Phonon drag and polarons are left out, and whether the crystal can be so doped or so heated isn't calculated.", "The remaining notes are on the crystal's structure and ground state.", "A real form can lie above another if it is made at high pressure or temperature. DFT can also misrank two forms, as r²SCAN puts rutile above anatase, and hcp Co above bcc.", "The gap in r²SCAN is typically 20 to 30% too narrow, by our tests."], "caution": "Some of these results are doubtful; see the notes after them.", "structure": {"origin_choice": 2, "cell": {"a": 4.03, "c": 6.864}, "sites": [["Na", "2c", 0.25, 0.25, 0.3552], ["Zn", "2a", 0.75, 0.25, 0], ["P", "2c", 0.25, 0.25, 0.7886]], "relaxed_in": "r²SCAN", "starting_structure": "a calculated one from the Materials Project"}, "values": {"net_doping_per_cm3": [1e+18, 1e+19, 1e+20, 1e+21], "seebeck_coefficient_microvolt_per_K": {"300 K": [584, 387, 200, 67], "600 K": [679, 481, 287, 112], "900 K": [714, 528, 331, 143]}, "seebeck_coefficient_with_scattering_by_density_of_states_microvolt_per_K": {"300 K": [506, 312, 142, 47], "600 K": [619, 422, 232, 93], "900 K": [601, 484, 291, 125]}, "seebeck_coefficient_by_axis_microvolt_per_K": {"a": {"300 K": [586, 389, 202, 69], "600 K": [682, 484, 289, 114], "900 K": [716, 530, 333, 144]}, "c": {"300 K": [556, 359, 170, 3], "600 K": [623, 425, 228, 40], "900 K": [661, 467, 270, 91]}}, "conductivity_over_relaxation_time_1e18_per_ohm_m_s": {"300 K": [0.059, 0.58, 5.8, 50], "600 K": [0.054, 0.54, 5.3, 48], "900 K": [0.05, 0.5, 4.9, 46]}, "conductivity_over_relaxation_time_by_axis_1e18_per_ohm_m_s": {"a": {"300 K": [0.083, 0.83, 8.2, 73], "600 K": [0.077, 0.77, 7.7, 71], "900 K": [0.073, 0.73, 7.2, 68]}, "c": {"300 K": [0.01, 0.1, 0.93, 3.9], "600 K": [0.0067, 0.066, 0.62, 3.2], "900 K": [0.0047, 0.046, 0.44, 2.7]}}, "undoped_seebeck_coefficient_microvolt_per_K": {"600 K": -264, "900 K": -157}, "undoped_seebeck_coefficient_with_scattering_by_density_of_states_microvolt_per_K": {"600 K": -921, "900 K": -630}, "undoped_seebeck_coefficient_by_axis_microvolt_per_K": {"a": {"600 K": -280, "900 K": -164}, "c": {"600 K": 362, "900 K": 224}}, "undoped_conductivity_over_relaxation_time_1e18_per_ohm_m_s": {"600 K": 9.4e-05, "900 K": 0.0085}, "undoped_conductivity_over_relaxation_time_by_axis_1e18_per_ohm_m_s": {"a": {"600 K": 0.00014, "900 K": 0.013}, "c": {"600 K": 7e-06, "900 K": 0.00048}}, "undoped_carriers_of_each_sign_per_cm3": {"600 K": 640000000000000.0, "900 K": 6.2e+16}, "fermi_level_below_the_valence_band_top_eV": {"300 K": [-0.1, -0.04, 0.03, 0.17], "600 K": [-0.27, -0.15, -0.02, 0.15], "900 K": [-0.46, -0.28, -0.1, 0.13]}, "conductivity_mass_in_electron_masses": {"300 K": [0.48, 0.48, 0.49, 0.56], "600 K": [0.52, 0.52, 0.53, 0.58], "900 K": [0.56, 0.56, 0.57, 0.61]}, "seebeck_mass_in_electron_masses": {"300 K": [2.0, 2.0, 2.1, 2.3], "600 K": [2.1, 2.1, 2.1, 2.1], "900 K": [2.0, 2.0, 2.0, 1.9]}, "highest_power_factor_over_relaxation_time_1e10_W_per_m_K2_s": {"300 K": 26, "600 K": 66, "900 K": 96}, "doping_at_that_power_factor_per_cm3": {"300 K": 3e+20, "600 K": 6e+20, "900 K": 7e+20}, "seebeck_coefficient_at_that_power_factor_microvolt_per_K": {"300 K": 122, "600 K": 153, "900 K": 167}, "gap_of_these_bands_eV": 1.2}, "ground_state": {"method": "r²SCAN", "program": "dft", "energy_above_hull_meV_per_atom": 21, "magnetic_order": "none"}, "notes_on_the_results": {"notes": ["The undoped crystal's own electrons and holes change the coefficient by 10 μV/K or more up to 10¹⁸ per cm³ at 900 K, and the second set's often at heavier doping and lower temperature too. Those values hang on the gap, and on giving electrons and holes the same relaxation time. r²SCAN usually makes a gap too narrow. HSE06 gives these bands a gap of 1.75 eV.", "The bands have a gap of 1.20 eV, against a gap of 1.21 eV without spin–orbit coupling.", "Within 0.3 eV of their top, the valence bands have maxima at Γ (one valley) and at Γ (one valley, 0.02 eV lower).", "The undoped values hang on the gap, and the coefficient above all on the assumption that electrons and holes have the same relaxation time. At 600 and 900 K they hold only for a perfect crystal, since a real one's defects can outnumber so few carriers. At 600 K the coefficient can be tens of μV/K off, since the sums count no state over 18 kT from the Fermi level. At 300 K the gap is too wide for the sums to give them.", "The values without an axis are for grains of all orientations side by side. It can conduct under 5% as well along c as it does at best, so the coefficient there is of little use, and a few carriers of the other sign can set it.", "The remaining notes are on the crystal's structure and ground state.", "The crystal lies 21 meV per atom above another structure of this formula, one built by analogy with a form of KZnP, in space group P6_3/mmc."]}, "run_times": {"this_property": ["r²SCAN+SOC single point with band energies, 4 runs (6 atoms, 96 k-points): from 3 s (bands at 50 k-points) to 14 s (bands at 94 k-points) on 16 vCPUs, summing to 37 s.", "BoltzTraP2, band interpolation and Boltzmann transport (6 atoms, 7 bands, 489 irreducible k-points): 28 s on 4 vCPUs (AMD EPYC).", "BoltzTraP2, band interpolation and search for valleys (6 atoms, 7 bands, 489 irreducible k-points): 24 s on 4 vCPUs (AMD EPYC).", "Together these used 13 vCPU-minutes."]}}